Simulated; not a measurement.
{"formula": "LiBa2Pt", "space_group": "R3m", "property": "plasma frequency and Fermi velocity", "method": {"name": "r²SCAN+rVV10", "program": "The DFT code and BoltzTraP2 26.3.1", "known_error": "In our tests on 28 metals, its plasma frequencies missed the measured ones by 13% in the median and were mostly too high, most of all in the magnets Fe and FeSn, at 1.7 and 2.6 times the measured."}, "notes": ["The sums over the Fermi surface are at 300 K, without spin–orbit coupling. The plasma frequency is Drude's, unscreened. All electrons are taken to have one mean free path λ, which isn't calculated. Correlations that make electrons heavier are left out.", "These are the figures of the magnetic order that is given, and can change much with that order."], "caution": "The crystal's structure or ground state is in some doubt; see the notes after the results.", "values": {"plasma_frequency_eV": 0.64, "rms_fermi_velocity_1e5_m_per_s": 1.58, "resistivity_times_mean_free_path_1e-16_ohm_m2": 215, "lowest_plasma_frequency_eV": 0.48, "highest_plasma_frequency_eV": 0.7, "resistivity_times_mean_free_path_along_best_axis_1e-16_ohm_m2": 191, "resistivity_times_mean_free_path_along_worst_axis_1e-16_ohm_m2": 285}, "structure": {"cell": {"a": 4.525, "c": 24.547}, "sites": [["Li", "3a", 0, 0, 0], ["Ba", "3a", 0, 0, 0.2481], ["Ba", "3a", 0, 0, 0.418], ["Pt", "3a", 0, 0, 0.6656]], "relaxed_in": "r²SCAN+rVV10", "starting_structure": "a calculated one from the Alexandria database"}, "ground_state": {"method": "r²SCAN+rVV10", "program": "dft", "energy_above_hull_meV_per_atom": 31, "magnetic_order": "antiferromagnetic"}, "notes_on_the_results": {"notes": ["The plasma frequency is 0.70 eV in the ab plane and 0.48 along c, with a root mean square of 0.64. On their own k-mesh, these sums have 0.23 states per eV and atom at the Fermi level.", "The resistivity times λ is 191 × 10⁻¹⁶ Ω m² in the ab plane and 285 along c, with a harmonic mean of 215.", "These figures aren't quite converged: between the two densest k-meshes that gave a result, the lowest, the middle and the highest plasma frequency differ by 0.00, 0.03 and 0.03 eV, and their root mean square by 3%.", "The remaining notes are on the crystal's structure and ground state.", "Each spin is spread over several atoms or lies between them. The spin density's absolute value adds up to 0.88 μB per formula unit, and the moments within atomic spheres, without their signs, to 0.03. The state that counts as parallel spins has a net moment of 0.32 μB per formula unit, though part of that state's own spin density is opposed, so that its absolute value adds up to 0.57. DFT often gives a metal weak moments that the real one lacks, so this one's may not be real.", "A further run with spin–orbit coupling ended with markedly other moments than the ground state's, which may or may not be the coupling's doing."]}, "run_times": {"this_property": ["r²SCAN+rVV10 single point with band energies, 3 runs (8 atoms, 968 k-points, spin-polarised): from 3.5 min (bands at 104 k-points) to 4.0 min (bands at 198 k-points) on 4 vCPUs (Intel Xeon), summing to 11 min.", "r²SCAN+rVV10 single point with band energies, 28 runs (8 atoms, 968 k-points, spin-polarised): from 86 s (bands at 320 k-points) to 8.6 min (bands at 982 k-points) on 16 vCPUs (Intel Xeon), summing to 2.0 h.", "BoltzTraP2, band interpolation and Boltzmann transport, 5 runs (8 atoms, 12 bands): from 5 s (104 irreducible k-points) to 14 s (1,456 irreducible k-points) on 4 vCPUs (AMD EPYC), summing to 39 s.", "BoltzTraP2, band interpolation and Boltzmann transport (8 atoms, 12 bands, 4,743 irreducible k-points): 1.8 min on 32 vCPUs (AMD EPYC).", "BoltzTraP2, band interpolation and Boltzmann transport, out of memory (8 atoms, 12 bands, 14,730 irreducible k-points): 2 s on 32 vCPUs (AMD EPYC).", "Together these used 33 vCPU-hours."]}}